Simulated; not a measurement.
{"series": "On oxides, a metal atom takes 1 HCOO", "what_changes": "the surface", "about": "These values are gathered from the members' own records, and the series may have further members that aren't given here. A pair of members is compared in the methods that have both. The methods disagree on it if two put it in opposite orders, each by more than any stated margin, and it's otherwise too close to tell if one is within that margin. Signs are counted likewise. A percentage is null where the mean size is within the margin. Agreement between methods doesn't show that they're right.", "quantities": [{"quantity": "the energy to take up the last ligand from its acid, in eV", "methods_and_checks": ["A model of a step in thermal atomic layer etching. Materials and reagents are varied systematically, so this pair needn't be a known or workable etch. Each value is the energy of its equation's right side less the left, so a large positive one is a very unfavourable step. What isn't in square brackets is a gas. Each gas is the one written molecule, though some would condense or form dimers, as those of Al and Ga do strongly. Plane-wave PAW DFT, with no zero-point terms. Learned potentials proposed the structures, r²SCAN+rVV10 converged them, and any other method is a single point on those. RPBE has no dispersion term, so can put a state that dispersion binds, as it does a large adsorbed molecule, far too high. This sort missed our check against whether acetylacetone etches oxide powders continuously, a little or not at all, which tests only an order. Over 9 cases, the energy of an atom's whole removal from one flat face in r²SCAN+rVV10 put 7 of 20 like pairs (35%) in the measured order, where the mark was 75% and chance gives 50%. So these energies alone don't tell which oxides an acid etches. No other acid was tested. Split afterwards, 4 of 6 pairs of one valence were right, but only 3 of the other 14. The likely reason is that these energies lack the entropy of the gas that is used up, and so favour a metal that takes more ligands. With two or more ligands on the atom, one search alone can miss a far lower form. "], "members": [{"member": "amorphous SiO₂ with 1.4 free OH per nm²", "note": "[surface] + HCOOH → [Si with 1 HCOO, 1 H]. The reacting Si is in a strained three-membered ring, so it's probably more reactive than most of a silica surface. The whole face can rebuild to a lower form. Its own record lists a doubt.", "r²SCAN+rVV10": -1.78, "HSE06-D3(BJ)": -1.76, "rev-vdW-DF2": -1.5, "RPBE": -0.82, "ωB97M-V": -1.67}, {"member": "bare CaO(100)", "note": "[surface] + HCOOH → [Ca with 1 HCOO, 1 H].", "r²SCAN+rVV10": -2.32, "HSE06-D3(BJ)": -2.38, "rev-vdW-DF2": -2.07, "RPBE": -1.61, "ωB97M-V": -2.3}, {"member": "bare CoO(100)", "note": "[surface] + HCOOH → [Co with 1 HCOO, 1 H]. HSE06-D3(BJ) and rev-vdW-DF2 are less sure here.", "r²SCAN+rVV10": -1.59, "HSE06-D3(BJ)": -1.48, "rev-vdW-DF2": -1.39, "RPBE": -0.55}, {"member": "bare Cr₂O₃(01-12)", "note": "[surface] + HCOOH → [Cr with 1 HCOO, 1 H].", "r²SCAN+rVV10": -2.68, "HSE06-D3(BJ)": -2.57, "rev-vdW-DF2": -2.19, "RPBE": -1.35, "ωB97M-V": -2.78}, {"member": "bare CuO(111)", "note": "[surface] + HCOOH → [Cu with 1 HCOO, 1 H]. RPBE and rev-vdW-DF2 are less sure here. Its own record lists a doubt.", "r²SCAN+rVV10": -2.24, "HSE06-D3(BJ)": -2.25, "rev-vdW-DF2": -1.55, "RPBE": -0.97}, {"member": "bare Cu₂O(111)", "note": "[surface] + HCOOH → [Cu with 1 HCOO, 1 H]. Its own record lists a doubt.", "r²SCAN+rVV10": -1.58, "HSE06-D3(BJ)": -1.69, "rev-vdW-DF2": -1.39, "RPBE": -0.81}, {"member": "bare MgO(100)", "note": "[surface] + HCOOH → [Mg with 1 HCOO, 1 H].", "r²SCAN+rVV10": -1.65, "HSE06-D3(BJ)": -1.66, "rev-vdW-DF2": -1.38, "RPBE": -0.78, "ωB97M-V": -1.59}, {"member": "bare NiO(100)", "note": "[surface] + HCOOH → [Ni with 1 HCOO, 1 H]. HSE06-D3(BJ) is less sure here.", "r²SCAN+rVV10": -1.51, "HSE06-D3(BJ)": -1.36, "rev-vdW-DF2": -1.3, "RPBE": -0.56, "ωB97M-V": -1.4}, {"member": "bare amorphous Al₂O₃", "note": "[surface] + HCOOH → [Al with 1 HCOO, 1 H]. Its own record lists a doubt.", "r²SCAN+rVV10": -2.83, "HSE06-D3(BJ)": -2.74, "rev-vdW-DF2": -2.51, "RPBE": -1.78, "ωB97M-V": -2.78}, {"member": "bare amorphous HfO₂", "note": "[surface] + HCOOH → [Hf with 1 HCOO, 1 H]. Its own record lists a doubt.", "r²SCAN+rVV10": -2.89, "HSE06-D3(BJ)": -2.79, "rev-vdW-DF2": -2.49, "RPBE": -1.6, "ωB97M-V": -2.93}, {"member": "bare anatase TiO₂(101)", "note": "[surface] + HCOOH → [Ti with 1 HCOO, 1 H].", "r²SCAN+rVV10": -1.42, "HSE06-D3(BJ)": -1.27, "rev-vdW-DF2": -1.12, "RPBE": -0.27, "ωB97M-V": -1.35}, {"member": "bare bixbyite In₂O₃(111)", "note": "[surface] + HCOOH → [In with 1 HCOO, 1 H]. By a learned potential, the surface with 1 HCOO on its In atom and 1 H on its O atoms is metastable by about 0.5 eV.", "r²SCAN+rVV10": -2.29, "HSE06-D3(BJ)": -2.19, "rev-vdW-DF2": -1.83, "RPBE": -1.09, "ωB97M-V": -2.33}, {"member": "bare bixbyite Sc₂O₃(111)", "note": "[surface] + HCOOH → [Sc with 1 HCOO, 1 H]. By a learned potential, the surface with 1 HCOO on its Sc atom and 1 H on its O atoms is metastable by about 0.6 eV.", "r²SCAN+rVV10": -2.4, "HSE06-D3(BJ)": -2.39, "rev-vdW-DF2": -2.09, "RPBE": -1.42, "ωB97M-V": -2.46}, {"member": "bare bixbyite Y₂O₃(111)", "note": "[surface] + HCOOH → [Y with 1 HCOO, 1 H]. By a learned potential, the surface with 1 HCOO on its Y atom and 1 H on its O atoms is metastable by about 0.7 eV.", "r²SCAN+rVV10": -2.78, "HSE06-D3(BJ)": -2.73, "rev-vdW-DF2": -2.48, "RPBE": -1.86, "ωB97M-V": -2.86}, {"member": "bare hexagonal La₂O₃(0001)", "note": "[surface] + HCOOH → [La with 1 HCOO, 1 H].", "r²SCAN+rVV10": -1.96, "HSE06-D3(BJ)": -2.02, "rev-vdW-DF2": -1.69, "RPBE": -1.04, "ωB97M-V": -1.97}, {"member": "bare monoclinic HfO₂(-111)", "note": "[surface] + HCOOH → [Hf with 1 HCOO, 1 H].", "r²SCAN+rVV10": -2.95, "HSE06-D3(BJ)": -2.83, "rev-vdW-DF2": -2.55, "RPBE": -1.6, "ωB97M-V": -3.02}, {"member": "bare monoclinic ZrO₂(-111)", "note": "[surface] + HCOOH → [Zr with 1 HCOO, 1 H].", "r²SCAN+rVV10": -2.76, "HSE06-D3(BJ)": -2.69, "rev-vdW-DF2": -2.41, "RPBE": -1.47, "ωB97M-V": -2.87}, {"member": "bare rutile GeO₂(110)", "note": "[surface] + HCOOH → [Ge with 1 HCOO, 1 H]. Its own record lists a doubt.", "r²SCAN+rVV10": -2.57, "HSE06-D3(BJ)": -2.42, "rev-vdW-DF2": -2.1, "RPBE": -1.04, "ωB97M-V": -2.61}, {"member": "bare rutile SnO₂(110)", "note": "[surface] + HCOOH → [Sn with 1 HCOO, 1 H]. Its own record lists a doubt.", "r²SCAN+rVV10": -3.09, "HSE06-D3(BJ)": -2.96, "rev-vdW-DF2": -2.56, "RPBE": -1.67, "ωB97M-V": -3.19}, {"member": "bare rutile TiO₂(110)", "note": "[surface] + HCOOH → [Ti with 1 HCOO, 1 H]. Its own record lists a doubt.", "r²SCAN+rVV10": -2.21, "HSE06-D3(BJ)": -2.14, "rev-vdW-DF2": -1.87, "RPBE": -0.8, "ωB97M-V": -2.24}, {"member": "bare wurtzite ZnO(10-10)", "note": "[surface] + HCOOH → [Zn with 1 HCOO, 1 H].", "r²SCAN+rVV10": -2.39, "HSE06-D3(BJ)": -2.33, "rev-vdW-DF2": -2.09, "RPBE": -1.56, "ωB97M-V": -2.41}, {"member": "bare α-Al₂O₃(0001)", "note": "[surface] + HCOOH → [Al with 1 HCOO, 1 H].", "r²SCAN+rVV10": -2.55, "HSE06-D3(BJ)": -2.46, "rev-vdW-DF2": -2.3, "RPBE": -1.81, "ωB97M-V": -2.47}, {"member": "bare α-Fe₂O₃(01-12)", "note": "[surface] + HCOOH → [Fe with 1 HCOO, 1 H]. HSE06-D3(BJ) is less sure here.", "r²SCAN+rVV10": -2.23, "HSE06-D3(BJ)": -2.21, "rev-vdW-DF2": -1.63, "RPBE": -0.91, "ωB97M-V": -2.48}, {"member": "bare β-Ga₂O₃(010)", "note": "[surface] + HCOOH → [Ga with 1 HCOO, 1 H]. The whole face can rebuild to a lower form.", "r²SCAN+rVV10": -3.54, "HSE06-D3(BJ)": -3.45, "rev-vdW-DF2": -3.06, "RPBE": -2.28, "ωB97M-V": -3.49}], "agreement": {"margin": 0.03, "all methods but RPBE": {"on_each_member's_sign": {"agree": 24, "disagree": 0}, "on_each_pair's_order": {"agree": 244, "disagree": 15, "too_close_to_tell": 17}}, "all methods": {"on_each_member's_sign": {"agree": 24, "disagree": 0}, "on_each_pair's_order": {"agree": 219, "disagree": 37, "too_close_to_tell": 20}}, "HSE06-D3(BJ) against r²SCAN+rVV10": {"on_each_member's_sign": {"agree": 24, "disagree": 0}, "on_each_pair's_order": {"agree": 261, "disagree": 2, "too_close_to_tell": 13}, "mean_difference": 0.06, "mean_absolute_difference_as_percent_of_the_mean_size": 3.5, "mean_absolute_difference_in_changes_between_members_as_percent_of_their_mean_size": 12.5}, "rev-vdW-DF2 against r²SCAN+rVV10": {"on_each_member's_sign": {"agree": 24, "disagree": 0}, "on_each_pair's_order": {"agree": 253, "disagree": 4, "too_close_to_tell": 19}, "mean_difference": 0.361, "mean_absolute_difference_as_percent_of_the_mean_size": 15.4, "mean_absolute_difference_in_changes_between_members_as_percent_of_their_mean_size": 22.7}, "ωB97M-V against r²SCAN+rVV10": {"on_each_member's_sign": {"agree": 21, "disagree": 0}, "on_each_pair's_order": {"agree": 196, "disagree": 5, "too_close_to_tell": 9}, "mean_difference": -0.019, "mean_absolute_difference_as_percent_of_the_mean_size": 3.0, "mean_absolute_difference_in_changes_between_members_as_percent_of_their_mean_size": 15.8}, "RPBE against r²SCAN+rVV10": {"on_each_member's_sign": {"agree": 24, "disagree": 0}, "on_each_pair's_order": {"agree": 231, "disagree": 26, "too_close_to_tell": 19}, "mean_difference": 1.11, "mean_absolute_difference_as_percent_of_the_mean_size": 47.3, "mean_absolute_difference_in_changes_between_members_as_percent_of_their_mean_size": 43.5}}}]}